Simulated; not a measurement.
{"formula": "NbNiAl", "space_group": "I4mm", "property": "Bader charges", "method": {"name": "r²SCAN, with Bader's analysis of the density", "program": "our DFT code", "known_error": "In our tests on over 100 crystals, our DFT code's and VASP's mean charges of an element differed by 0.01 e in the median, and by about 0.3 e at most, in perchlorates, where our DFT code's match a calculation with all the electrons."}, "notes": ["A Bader charge is not an oxidation state: in a salt it's usually smaller, and in an alloy it also counts how the atoms share the space.", "Our own script averages the atoms' charges, and gives any maximum of the density on a bond between two like atoms of a non-metal or metalloid to those atoms.", "Electrons between the atoms, as in an electride, count as an atom's unless the density has a maximum there."], "structure": {"cell": {"a": 2.822, "c": 10.562}, "sites": [["Nb", "2a", 0, 0, 0], ["Ni", "2a", 0, 0, 0.3235], ["Al", "2a", 0, 0, 0.6905]], "relaxed_in": "r²SCAN", "starting_structure": "a calculated one from the Alexandria database"}, "values": {"mean_charges_e": {"Nb": 0.42, "Ni": -1.49, "Al": 1.08}, "mean_basin_volumes_Å3": {"Nb": 16.2, "Ni": 16.7, "Al": 9.2}}, "ground_state": {"method": "r²SCAN", "program": "our DFT code", "energy_above_hull_meV_per_atom": 51, "magnetic_order": "none"}, "notes_on_the_results": {"notes": ["The remaining notes are on the crystal's structure and ground state.", "The crystal lies 51 meV per atom above another structure of this formula, one from Alexandria in space group Imma."]}, "run_times": {"this_property": ["Our DFT code, r²SCAN single point with Bader charges (3 atoms, 6,561 k-points): 27 s on 4 vCPUs (Intel Xeon)."]}}